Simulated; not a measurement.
{"formula": "Na3ThI7", "space_group": "Cm", "property": "orbital make-up of the electronic states", "method": {"name": "r²SCAN+rVV10, with Löwdin's projections of the states", "program": "our DFT code", "known_error": "In our tests on 61 crystals, our DFT code and VASP agreed within 0.05 eV on a centre and 1 point on a share nine times in ten, but another choice of orbitals often changes a share by 10 to 60% of itself, and typically moves a centre by 0.1 eV, or by 0.3 for an early metal's d and 0.7 for a metal's p."}, "notes": ["Our DFT code projects the states on free atoms' orbitals, made orthogonal by Löwdin's method, and our own script averages over energy, so counts and shares are approximate.", "A shell's centre is the mean energy of the middle 80% of its filled states, over all its element's atoms, and its marks are the means around their 10% and 90% points. Its count includes its share of the bonds, so a formally empty shell has one too.", "Energies are from the valence-band top, and states are counted down to −12 eV, or −17 for Th 6d and I 5p. A shell may have gaps between its marks, so its centre is a mean and needn't be a level. Weight in a distant band can pull a mark far out, and the centre too.", "The shares of the highest filled and the lowest empty state are means over any states that are degenerate with them. Those within 0.3 eV can differ, since a flatter band nearby can outweigh that state.", "In reality the 5f states of Th are much changed by spin–orbit coupling and by correlation, which are left out, so their figures are only a rough guide.", "The rest of the states lies in shells that aren't named, such as most elements' outer s, or in no orbital, as between the atoms. Most metals' empty p shells aren't projected on, so their neighbours' counts and shares take in part of that weight.", "The d shell of Th is wide enough to take in part of the neighbours' states, so its weight in the filled states can be too high.", "The f shell of Th is empty in the free atom, so its count is mixed in from other states, and its weight in the filled states depends much on the projection.", "r²SCAN puts the empty f levels of Th too low, so their share of the lowest empty states can be too high.", "These states are calculated without spin–orbit coupling, which would split I 5p, Th 5f and Th 6d.", "The remaining notes are on the crystal's structure and ground state.", "The gap of a halide in r²SCAN+rVV10 is typically 25 to 35% too narrow, by our tests.", "With spin–orbit coupling a gap in r²SCAN+rVV10 is usually too narrow, so it needn't be nearer the real one than the gap without."], "values": {"filled_shells": {"Th 6d": {"electrons_per_atom": 2.2, "centre_eV": null, "lower_mark_eV": null, "upper_mark_eV": -1.2}, "Th 5f": {"electrons_per_atom": 0.6, "centre_eV": -1.09, "lower_mark_eV": -3.3, "upper_mark_eV": -0.4}, "I 5p": {"electrons_per_atom": 5.4, "centre_eV": -1.35, "lower_mark_eV": -2.5, "upper_mark_eV": -0.3}}, "shares_within_0.3_eV_of_the_valence_band_top_percent": {"I 5p": 97, "Th 5f": 1, "Th 6d": 1, "the rest": 1}, "shares_within_0.3_eV_of_the_conduction_band_bottom_percent": {"Th 5f": 89, "Th 6d": 5, "I 5p": 3, "the rest": 3}, "shares_of_the_highest_filled_state_percent": {"I 5p": 98, "Th 6d": 1, "Th 5f": 1, "the rest": 1}, "shares_of_the_lowest_empty_state_percent": {"Th 5f": 95, "I 5p": 1, "the rest": 4}}, "structure": {"cell": {"a": 13.545, "b": 9.225, "c": 8.389, "beta": 117.26}, "sites": [["Na", "2a", 0, 0, 0], ["Na", "4b", 0.0297, 0.2817, 0.4539], ["Th", "2a", 0.6242, 0, 0.0369], ["I", "2a", 0.4243, 0, 0.1394], ["I", "2a", 0.7105, 0, 0.7432], ["I", "2a", 0.8974, 0, 0.265], ["I", "4b", 0.1866, 0.2228, 0.2778], ["I", "4b", 0.4631, 0.2273, 0.7585]], "relaxed_in": "r²SCAN+rVV10", "starting_structure": "a calculated one from the Alexandria database"}, "ground_state": {"method": "r²SCAN+rVV10", "program": "our DFT code", "energy_above_hull_meV_per_atom": 67, "magnetic_order": "none"}, "notes_on_the_results": {"notes": ["Part of Th 6d lies far down, among the s bands, which pull its lower mark down to −10.5 eV, and can pull its centre too, which comes out at −2.83 eV, so neither is given as a value."]}, "run_times": {"this_property": ["Our DFT code, r²SCAN+rVV10 single point with density of states (11 atoms, 4×4×4 k-mesh, 8×8×8 k-mesh for the density of states): 2.0 min on 16 vCPUs (Intel Xeon)."]}}